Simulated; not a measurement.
{"formula": "Sn2OF5", "space_group": "C2/m", "property": "relaxed structure and formation energy", "method": {"name": "r²SCAN", "program": "dft", "known_error": "On oxides and halides in our tests, it missed measured formation enthalpies by 0.07 eV per atom and volumes by 1% on average. Its competing phases and elements may have used one too. Put on one zero, their energies agreed within 0.13 meV per atom in nine of ten, but about one magnetic run in fifty ended in another state."}, "notes": ["A learned potential took the relaxation's first steps, and DFT finished it. No distortion of lower symmetry was looked for, except any that an order of spins or orbitals brings, so the crystal may be unstable against one.", "The values with spin–orbit coupling rest on a further run, with no atom moved. All the others leave it out.", "The hull is built from a list of measured and predicted phases of these elements, in the same method. Most of those were relaxed by a learned potential and then loosely by DFT, which in a few left the potential's cell as it was.", "A label such as Sn1 counts that element's sites, in the structure's order.", "The formation energy is relative to grey Sn, O₂ molecules and F₂ molecules.", "Our list of phases has no other structure of this formula, so none was compared.", "The gap of a halide in r²SCAN is typically 25 to 35% too narrow, by our tests."], "values": {"formation_energy_eV_per_atom": -2.489, "energy_above_hull_meV_per_atom": 0, "cohesive_energy_eV_per_atom": 4.21, "band_gap_eV": 2.54, "gap_is_direct": false, "least_direct_gap_eV": 3.13, "density_g_per_cm3": 5.05, "volume_Å3_per_atom": 14.31, "magnetic_order": "none", "formation_energy_with_spin_orbit_eV_per_atom": -2.481, "band_gap_with_spin_orbit_eV": 2.54, "least_direct_gap_with_spin_orbit_eV": 3.13, "dimensions_of_bonding": 3, "is_polar": false, "nearest_neighbours_Å": {"Sn–F": 1.95, "Sn–O": 2.04}, "neighbours": {"Sn1 and Sn3": "4 F at 1.95 to 2.10 Å and 2 O at 2.04 to 2.06 Å [SnF₄O₂ octahedron, angles 78 to 96°]", "Sn2": "8 F (4 at 2.45, 2 at 2.46 and 2 at 2.56 Å) [SnF₈ cube]", "O": "3 Sn (1 at 2.04 and 2 at 2.06 Å)", "F1 and F4": "2 Sn (1 at 1.95 and 1 at 2.45 to 2.56 Å) (135 to 148° apart)", "F2": "2 Sn at 2.05 and 2.10 Å (141° apart)", "F3": "2 Sn at 1.96 and 2.46 Å (164° apart)"}, "shortest_distances_of_other_pairs_Å": {"Sn–Sn": 3.2}, "lowest_mixture_of_other_formulas": [{"formula": "SnF3", "space_group": "C2/c", "share_of_atoms": 0.5, "formation_energy_eV_per_atom": -2.605, "structure_is_by_analogy": true}, {"formula": "SnF4", "space_group": "I4/mmm", "share_of_atoms": 0.312, "formation_energy_eV_per_atom": -2.623, "structure_is_from": "the Materials Project"}, {"formula": "SnO2", "space_group": "P4_2/mnm", "share_of_atoms": 0.188, "formation_energy_eV_per_atom": -1.869, "structure_is_from": "the Materials Project"}], "energy_above_that_mixture_meV_per_atom": -17}, "measured": ["Measured at an unlisted temperature: a = 9.160 Å, b = 6.643 Å, c = 8.339 Å and β = 116.52° (Chang and Köhler, Zeitschrift für Kristallographie - New Crystal Structures 214, 147, 1999; COD 8101512). The relaxed volume is 0.8% larger. In the measured cell, the relaxed fractional coordinates put every atom within 0.03 Å of its measured place.", "Measured: volume 14.19 Å³/atom (293 K, diffraction)."], "structure": {"cell": {"a": 9.185, "b": 6.685, "c": 8.33, "beta": 116.46}, "sites": [["Sn", "2a", 0, 0, 0], ["Sn", "2c", 0, 0, 0.5], ["Sn", "4i", 0.4718, 0, 0.1759], ["O", "4g", 0, 0.3053, 0], ["F", "4i", 0.1038, 0, 0.2609], ["F", "4i", 0.2225, 0, -0.0014], ["F", "4i", 0.2995, 0, 0.6473], ["F", "8j", 0.087, 0.2908, 0.7001]], "relaxed_in": "r²SCAN", "before_relaxation": {"source": "a measured one from the Crystallography Open Database", "space_group": "C2/m", "cell": {"a": 9.16, "b": 6.643, "c": 8.339, "beta": 116.52}, "sites": [["Sn", "2a", 0, 0, 0], ["Sn", "2c", 0, 0, 0.5], ["Sn", "4i", 0.4717, 0, 0.1745], ["O", "4g", 0, 0.3056, 0], ["F", "4i", 0.1034, 0, 0.2589], ["F", "4i", 0.2225, 0, 0.0006], ["F", "4i", 0.3007, 0, 0.6504], ["F", "8j", 0.0854, 0.2917, 0.7018]]}}, "notes_on_the_results": {"notes": ["Through its 2 O and 4 F, Sn1 shares corners with 8 Sn (Sn–O/F–Sn 129 to 141°). Through its 8 F, Sn2 shares corners with 8 Sn. Through its 2 O and 4 F, Sn3 shares an edge with 1 Sn, and corners with 6 Sn (Sn–O/F–Sn 129 to 164°).", "The relaxed crystal is itself among the listed phases, one from the Materials Project, and the Materials Project or the COD lists a sample in its space group.", "No moments survive from a start with parallel spins.", "The band gap is indirect, from a point near k = (0.01, 0.6, 0.48) to the zone-boundary point k = (0, 0, 0.5). The least direct gap lies at the zone-boundary point k = (0, 0, 0.5). Here k is in the reciprocal axes of the conventional cell."]}, "run_times": {"relaxation_and_ground_state": ["r²SCAN single point, 2 runs (16 atoms): 8 s (36 k-points) and 12 s (48 k-points, spin-polarised) on 4 vCPUs (AMD EPYC).", "r²SCAN relaxation, 2 runs (16 atoms): 10 s (180 k-points, 2 steps) and 12 s (48 k-points, 7 steps) on 16 vCPUs (AMD EPYC).", "r²SCAN single point with band energies (16 atoms, 48 k-points, bands at 102 k-points): 10 s on 16 vCPUs (AMD EPYC).", "r²SCAN single point with band energies, 2 runs (16 atoms, 48 k-points): 13 s (bands at 30 k-points) and 14 s (bands at 32 k-points) on 4 vCPUs (AMD EPYC).", "r²SCAN+SOC single point with band energies (16 atoms, 36 k-points, bands at 13 k-points): 11 s on 16 vCPUs (AMD EPYC).", "Together these used 15 vCPU-minutes."]}}